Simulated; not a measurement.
{"series": "Core levels after adsorption of light diatomic gases on bare W(110)", "what_changes": "the molecule", "about": "These values are gathered from the members' own records, and the series may have further members that aren't given here. A pair of members is compared in the methods that have both. The methods disagree on it if two put it in opposite orders, each by more than any stated margin, and it's otherwise too close to tell if one is within that margin. Signs are counted likewise. A percentage is null where the mean size is within the margin. Agreement between methods doesn't show that they're right.", "quantities": [{"quantity": "shift from the substrate's own line, of a surface atom that the species has changed, in eV", "methods_and_checks": ["Plane-wave PAW DFT in VASP 6.6.1, as the difference of total energies with and without a core hole, corrected on a surface for the hole's periodic images. Each functional takes the same structure, which r²SCAN+rVV10 in our DFT code relaxed, mostly from a learned potential's proposal. Each element's binding energies are tied to one measured line, so the functionals' agreement on their size shows little, and it's their changes between members that test them. The runs have a frozen core, and on our test molecules r²SCAN's 2p shifts of Al, Si, P and S were on average 6 to 7% larger than all-electron PySCF's, by up to 0.6 eV, and some metals' were off by as large a share or more. A small shift whose initial- and final-state parts nearly cancel can be off by a larger one. A member with unlike atoms of an element gives the sort that its note names. Unless the quantity names an element, that atom can be of another element from one member to the next, as the one that binds comes first. Outside metals each face has its own zero, its vacuum level, so a change of binding energy between faces includes that of their potentials, and spectra wouldn't show it as it stands. Members can differ in their site and coverage, and their own records have the known errors."], "members": [{"member": "H2", "note": "4f7/2 of surface W bonded to 2 H and 10 W; its own record has a doubt; its sort is unchecked against measurements", "r²SCAN": -0.41, "RPBE": -0.37, "PBEsol": -0.38}, {"member": "N2", "note": "4f7/2 of surface W bonded to 10 W, and to N of the species; its sort is unchecked against measurements", "r²SCAN": 0.09, "RPBE": 0.07, "PBEsol": 0.07}, {"member": "CO", "note": "4f7/2 of surface W bonded to 10 W, and to C of the species; its sort is unchecked against measurements", "r²SCAN": -0.14, "RPBE": -0.14, "PBEsol": -0.13}, {"member": "NO", "note": "4f7/2 of surface W bonded to 10 W, and to O and N of the species; its sort is unchecked against measurements", "r²SCAN": 0.28, "RPBE": 0.25, "PBEsol": 0.25}, {"member": "O2", "note": "4f7/2 of surface W bonded to 10 W, and to O of the species; its sort is unchecked against measurements", "r²SCAN": 0.17, "RPBE": 0.15, "PBEsol": 0.16}], "agreement": {"margin": 0.1, "all methods": {"on_each_member's_sign": {"agree": 4, "disagree": 0, "too_close_to_tell": 1}, "on_each_pair's_order": {"agree": 8, "disagree": 0, "too_close_to_tell": 2}}, "RPBE against r²SCAN": {"on_each_member's_sign": {"agree": 4, "disagree": 0, "too_close_to_tell": 1}, "on_each_pair's_order": {"agree": 8, "disagree": 0, "too_close_to_tell": 2}, "mean_difference": -0.006, "mean_absolute_difference_as_percent_of_the_mean_size": 10.1, "mean_absolute_difference_in_changes_between_members_as_percent_of_their_mean_size": 9.5}, "PBEsol against r²SCAN": {"on_each_member's_sign": {"agree": 4, "disagree": 0, "too_close_to_tell": 1}, "on_each_pair's_order": {"agree": 8, "disagree": 0, "too_close_to_tell": 2}, "mean_difference": -0.004, "mean_absolute_difference_as_percent_of_the_mean_size": 9.2, "mean_absolute_difference_in_changes_between_members_as_percent_of_their_mean_size": 8.9}}}, {"quantity": "N 1s binding energy from the Fermi level, in eV", "methods_and_checks": ["Plane-wave PAW DFT in VASP 6.6.1, as the difference of total energies with and without a core hole, corrected on a surface for the hole's periodic images. Each functional takes the same structure, which r²SCAN+rVV10 in our DFT code relaxed, mostly from a learned potential's proposal. Each element's binding energies are tied to one measured line, so the functionals' agreement on their size shows little, and it's their changes between members that test them. The runs have a frozen core, and on our test molecules r²SCAN's 2p shifts of Al, Si, P and S were on average 6 to 7% larger than all-electron PySCF's, by up to 0.6 eV, and some metals' were off by as large a share or more. A small shift whose initial- and final-state parts nearly cancel can be off by a larger one. A member with unlike atoms of an element gives the sort that its note names. Unless the quantity names an element, that atom can be of another element from one member to the next, as the one that binds comes first. Outside metals each face has its own zero, its vacuum level, so a change of binding energy between faces includes that of their potentials, and spectra wouldn't show it as it stands. Members can differ in their site and coverage, and their own records have the known errors."], "members": [{"member": "N2", "note": "1s of N in N2, bonded to N, and to 3 W of the surface; its sort is unchecked against measurements", "r²SCAN": 398.52, "RPBE": 398.57, "PBEsol": 398.77}, {"member": "NO", "note": "1s of N in NO, bonded to O, and to 3 W of the surface; its sort is unchecked against measurements", "r²SCAN": 398.22, "RPBE": 398.3, "PBEsol": 398.52}], "agreement": {"margin": 0.1, "all methods": {"on_each_member's_sign": {"agree": 2, "disagree": 0}, "on_each_pair's_order": {"agree": 1, "disagree": 0}}, "RPBE against r²SCAN": {"on_each_member's_sign": {"agree": 2, "disagree": 0}, "on_each_pair's_order": {"agree": 1, "disagree": 0}, "mean_difference": 0.065, "mean_absolute_difference_as_percent_of_the_mean_size": 0.0, "mean_absolute_difference_in_changes_between_members_as_percent_of_their_mean_size": 10.0}, "PBEsol against r²SCAN": {"on_each_member's_sign": {"agree": 2, "disagree": 0}, "on_each_pair's_order": {"agree": 1, "disagree": 0}, "mean_difference": 0.275, "mean_absolute_difference_as_percent_of_the_mean_size": 0.1, "mean_absolute_difference_in_changes_between_members_as_percent_of_their_mean_size": 16.7}}}, {"quantity": "shift of the named atom's line from the free molecule's, in eV", "methods_and_checks": ["Plane-wave PAW DFT in VASP 6.6.1, as the difference of total energies with and without a core hole, corrected on a surface for the hole's periodic images. Each functional takes the same structure, which r²SCAN+rVV10 in our DFT code relaxed, mostly from a learned potential's proposal. Each element's binding energies are tied to one measured line, so the functionals' agreement on their size shows little, and it's their changes between members that test them. The runs have a frozen core, and on our test molecules r²SCAN's 2p shifts of Al, Si, P and S were on average 6 to 7% larger than all-electron PySCF's, by up to 0.6 eV, and some metals' were off by as large a share or more. A small shift whose initial- and final-state parts nearly cancel can be off by a larger one. A member with unlike atoms of an element gives the sort that its note names. Unless the quantity names an element, that atom can be of another element from one member to the next, as the one that binds comes first. Outside metals each face has its own zero, its vacuum level, so a change of binding energy between faces includes that of their potentials, and spectra wouldn't show it as it stands. Members can differ in their site and coverage, and their own records have the known errors."], "members": [{"member": "N2", "note": "1s of N in N2, bonded to N, and to 3 W of the surface; counted from free N2's N bonded to N; its sort is unchecked against measurements", "r²SCAN": -6.44, "RPBE": -6.43, "PBEsol": -6.2}, {"member": "CO", "note": "1s of O in CO, bonded to C, and to W of the surface; counted from free CO's O bonded to C; its sort is unchecked against measurements", "r²SCAN": -6.77, "RPBE": -6.86, "PBEsol": -6.67}], "agreement": {"margin": 0.1, "all methods": {"on_each_member's_sign": {"agree": 2, "disagree": 0}, "on_each_pair's_order": {"agree": 1, "disagree": 0}}, "RPBE against r²SCAN": {"on_each_member's_sign": {"agree": 2, "disagree": 0}, "on_each_pair's_order": {"agree": 1, "disagree": 0}, "mean_difference": -0.04, "mean_absolute_difference_as_percent_of_the_mean_size": 0.8, "mean_absolute_difference_in_changes_between_members_as_percent_of_their_mean_size": 30.3}, "PBEsol against r²SCAN": {"on_each_member's_sign": {"agree": 2, "disagree": 0}, "on_each_pair's_order": {"agree": 1, "disagree": 0}, "mean_difference": 0.17, "mean_absolute_difference_as_percent_of_the_mean_size": 2.6, "mean_absolute_difference_in_changes_between_members_as_percent_of_their_mean_size": 42.4}}}, {"quantity": "O 1s binding energy from the Fermi level, in eV", "methods_and_checks": ["Plane-wave PAW DFT in VASP 6.6.1, as the difference of total energies with and without a core hole, corrected on a surface for the hole's periodic images. Each functional takes the same structure, which r²SCAN+rVV10 in our DFT code relaxed, mostly from a learned potential's proposal. Each element's binding energies are tied to one measured line, so the functionals' agreement on their size shows little, and it's their changes between members that test them. The runs have a frozen core, and on our test molecules r²SCAN's 2p shifts of Al, Si, P and S were on average 6 to 7% larger than all-electron PySCF's, by up to 0.6 eV, and some metals' were off by as large a share or more. A small shift whose initial- and final-state parts nearly cancel can be off by a larger one. A member with unlike atoms of an element gives the sort that its note names. Unless the quantity names an element, that atom can be of another element from one member to the next, as the one that binds comes first. Outside metals each face has its own zero, its vacuum level, so a change of binding energy between faces includes that of their potentials, and spectra wouldn't show it as it stands. Members can differ in their site and coverage, and their own records have the known errors."], "members": [{"member": "CO", "note": "1s of O in CO, bonded to C, and to W of the surface; its sort is unchecked against measurements", "r²SCAN": 530.97, "RPBE": 531.01, "PBEsol": 531.15}, {"member": "NO", "note": "1s of O in NO, bonded to N, and to W of the surface; its sort is unchecked against measurements", "r²SCAN": 530.76, "RPBE": 530.83, "PBEsol": 530.99}, {"member": "O2", "note": "1s of O in O2, bonded to O, and to W of the surface; its sort is unchecked against measurements", "r²SCAN": 532.43, "RPBE": 532.55, "PBEsol": 532.79}], "agreement": {"margin": 0.1, "all methods": {"on_each_member's_sign": {"agree": 3, "disagree": 0}, "on_each_pair's_order": {"agree": 3, "disagree": 0}}, "RPBE against r²SCAN": {"on_each_member's_sign": {"agree": 3, "disagree": 0}, "on_each_pair's_order": {"agree": 3, "disagree": 0}, "mean_difference": 0.0767, "mean_absolute_difference_as_percent_of_the_mean_size": 0.0, "mean_absolute_difference_in_changes_between_members_as_percent_of_their_mean_size": 4.8}, "PBEsol against r²SCAN": {"on_each_member's_sign": {"agree": 3, "disagree": 0}, "on_each_pair's_order": {"agree": 3, "disagree": 0}, "mean_difference": 0.257, "mean_absolute_difference_as_percent_of_the_mean_size": 0.0, "mean_absolute_difference_in_changes_between_members_as_percent_of_their_mean_size": 10.8}}}]}